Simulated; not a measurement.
{"formula": "Li3LaSe3", "space_group": "R-3", "property": "refractive index and optical absorption", "method": {"name": "r²SCAN by independent particles, moved to HSE06's gap, without excitons, local fields, phonons or spin–orbit coupling", "program": "dft", "known_error": "In our tests on 54 crystals with direct gaps over 1.2 eV, it missed the refractive index measured below the gap by 3% on average, while Abbe numbers were about a quarter too high, and absorption near the edge was often only half the measured."}, "notes": ["r²SCAN misplaces the f levels of La, so the transitions from or to them are unreliable.", "The onsets share the error of HSE06's gap. In our tests on 150 semiconductors to which it gave 1 to 4 eV, HSE06 missed the measured gap by 0.3 eV on average, and was up to about 1 eV too narrow in ionic ones.", "Coordinates of k are in the reciprocal axes of the conventional cell.", "The remaining notes are on the crystal's structure and ground state.", "The gap in r²SCAN is typically 20 to 30% too narrow, by our tests."], "values": {"refractive_index_at_long_wavelengths": 2.22, "electronic_permittivity": 4.92, "refractive_index_at_589_nm": 2.34, "refractive_index_at_589_nm_by_polarisation": {"across c": 2.33, "along c": 2.37}, "birefringence_at_long_wavelengths": 0.033, "birefringence_at_589_nm": 0.041, "abbe_number": 13, "onset_of_direct_absorption_at_1_per_μm_eV": 3.7, "onset_above_band_gap_eV": 0.27, "onset_of_direct_absorption_at_10_per_μm_eV": 3.86, "direct_absorption_at_589_nm_per_μm": 0, "efficiency_of_an_ideal_solar_cell_0.5_μm_thick_by_direct_absorption_percent": 0.6}, "structure": {"cell": {"a": 7.471, "c": 20.974}, "sites": [["Li", "18f", 0.0087, 0.3111, 0.1234], ["La", "6c", 0, 0, 0.3337], ["Se", "18f", 0.0034, 0.3592, 0.9139]], "relaxed_in": "r²SCAN", "starting_structure": "a calculated one from the Alexandria database"}, "ground_state": {"method": "r²SCAN", "program": "dft", "energy_above_hull_meV_per_atom": 26, "magnetic_order": "none"}, "notes_on_the_results": {"notes": ["Every transition is moved up by 0.44 eV, which makes the least direct gap 3.65 eV, as in HSE06. The band gap in HSE06 is 3.43 eV, and without phonons nothing is absorbed between the two.", "The transition across r²SCAN's least direct gap, at a point near k = (0, 0.48, 0.17), is weak: its Kane energy 2|p|²/m is 0.03 eV, as a mean over polarisations. The first transition at that point whose mean Kane energy is 1 eV or more lies 0.41 eV higher.", "Some polarisation reaches 1 per μm at 3.66 eV, and at 3.74 eV all of them do, a spread of 0.08 eV. By axis, it is first reached at 3.74 eV across c and 3.66 eV along c.", "Up to 11 eV, the mean ε₂, smoothed by 0.1 eV, has peaks of 6.7 at 4.5 eV and 8.1 at 6.9 eV.", "Spin–orbit coupling, which is left out, narrows the band gap by 0.12 eV, but hardly changes the least direct one."]}, "run_times": {"this_property": ["HSE06 single point with band energies (14 atoms, 16 k-points, bands at 3 k-points): 20 s on 16 vCPUs (AMD EPYC).", "r²SCAN single point with independent-particle optics (14 atoms, 4×4×4 k-mesh, 155 bands, k·p interpolation between the k-points): 2.5 min on 4 vCPUs (Intel Xeon).", "r²SCAN single point with independent-particle optics (14 atoms, 4×4×4 k-mesh, 1 k-point for the optics, 52 empty bands): 20 s on 4 vCPUs (AMD EPYC).", "Together these used 17 vCPU-minutes."]}}